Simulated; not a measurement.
{"formula": "La2Zr2O7", "space_group": "Cmc2_1", "property": "Pockels effect", "method": {"name": "r²SCAN perturbation theory for χ⁽²⁾, the Raman tensors, the Born charges and the vibrations at Γ, in a clamped cell at 0 K and at low optical frequency", "program": "The DFT code, with our own scripts for combining those by Veithen, Gonze and Ghosez's formula", "known_error": "In our tests on ten bulk crystals with gaps over 1.5 eV in r²SCAN, a main entry was typically 16% from the measured one and 0.6 to 1.3 times it, but three or four times off against films of AlN and GaN, and other entries were rougher."}, "notes": ["r is in Voigt's notation, with x, y and z along a, b and c. Symmetry gives the entries that aren't listed, and all change sign in the inverted crystal.", "Each largest value is over all polarisations of the light and directions of the field. The field's sense, which isn't given, is the one that makes r positive, and its parts' signs follow that.", "A field E changes the refractive index n by −n³rE/2.", "The remaining notes are on the crystal's structure and ground state.", "The gap in r²SCAN is typically 20 to 30% too narrow, by our tests."], "caution": "Some of these results are doubtful; see the notes after them.", "structure": {"cell": {"a": 4.087, "b": 27.558, "c": 5.79}, "sites": [["La", "4a", 0, 0.0566, 0], ["La", "4a", 0, 0.2161, 0.4416], ["Zr", "4a", 0, 0.3423, 0.4534], ["Zr", "4a", 0, 0.4461, 0.9679], ["O", "4a", 0, 0.0415, 0.4389], ["O", "4a", 0, 0.1483, 0.9399], ["O", "4a", 0, 0.2849, 0.6849], ["O", "4a", 0, 0.2898, 0.195], ["O", "4a", 0, 0.3901, 0.7405], ["O", "4a", 0, 0.4114, 0.2746], ["O", "4a", 0, 0.4861, 0.6374]], "relaxed_in": "r²SCAN", "starting_structure": "a guess, made by putting other elements into another crystal's structure, and relaxing or resizing it with learned potentials"}, "values": {"largest_r_pm_per_V": 4.24, "largest_n3r_pm_per_V": 41.0, "largest_n3r_over_the_permittivity_along_the_field_pm_per_V": 0.73, "of_the_largest_r": {"light_polarised": "along a", "field": "along c", "electrons_part_pm_per_V": 0.2, "ions_part_pm_per_V": 4.03, "clamped_permittivity_along_the_field": 56.5, "vibrations_that_give_most": [{"frequency_cm-1": 32, "part_pm_per_V": 1.47, "kinetic_energy": "77% on La and 19% on O"}, {"frequency_cm-1": 162, "part_pm_per_V": 1.18, "kinetic_energy": "57% on O and 36% on La"}, {"frequency_cm-1": 111, "part_pm_per_V": 1.1, "kinetic_energy": "54% on La, 23% on O and 23% on Zr"}]}, "r_pm_per_V": {"r13": 4.24, "r23": 3.58, "r51": 0.52, "r33": 0.21, "r42": 0.07}, "electrons_parts_pm_per_V": {"r13": 0.2, "r23": 0.05, "r51": 0.21, "r33": -0.24, "r42": 0.05}, "ions_parts_pm_per_V": {"r13": 4.03, "r23": 3.53, "r51": 0.31, "r33": 0.45, "r42": 0.02}, "refractive_indices_for_light_polarised": {"along a": 2.131, "along b": 2.084, "along c": 2.087}}, "ground_state": {"method": "r²SCAN", "program": "dft", "energy_above_hull_meV_per_atom": 70, "magnetic_order": "none"}, "notes_on_the_results": {"notes": ["The electrons' response keeps r²SCAN's own gap, which is about 4.3 eV on its k-mesh, though a mesh can miss the band edges. The cell is clamped, as above its acoustic resonances, so the part that a piezoelectric strain adds is left out.", "An error of 0.06 eV/Å² in the force constants could change the largest r by up to about 0.51 pm/V.", "The product n³r is largest for about the same light and field as r.", "The ratio of n³r to the clamped permittivity along the field is largest for about the same light and field as r.", "The remaining notes are on the crystal's structure and ground state.", "The crystal lies 70 meV per atom above another structure of this formula, a measured one (COD 2002248) in space group Fd-3m."]}, "run_times": {"this_property": ["r²SCAN DFPT Raman tensors and χ⁽²⁾ with their ground state (22 atoms, 15 k-points, 40-point k-mesh for the density and further k-points of its own for the field's response): 3.9 min on 16 vCPUs (AMD EPYC).", "r²SCAN DFPT Γ-point phonons, permittivity and Born charges with their ground state (22 atoms, 40 k-points, further k-points of its own for the field's response): 94 s on 16 vCPUs (AMD EPYC).", "Together these used 87 vCPU-minutes."]}}